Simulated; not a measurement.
{"formula": "TeO2", "space_group": "Pbca", "property": "a calculation that gave no result", "of": {"calculation": "a search for hops in a learned potential", "settings": {"ion": "O", "by": "interstitial"}}, "method": {"name": "a search for hops in a learned potential, for the crystal as relaxed in r²SCAN+rVV10", "program": "UPET 0.3.1, and the DFT code"}, "notes": ["The remaining notes are on the crystal's structure and ground state.", "A real form can lie above another if it is made at high pressure or temperature. DFT can also misrank two forms, as r²SCAN puts rutile above anatase, and hcp Co above bcc.", "The gap in r²SCAN+rVV10 is typically 20 to 30% too narrow, by our tests."], "structure": {"cell": {"a": 5.359, "b": 5.61, "c": 12.159}, "sites": [["Te", "8c", 0.0205, 0.123, 0.1177], ["O", "8c", 0.139, 0.1697, 0.9715], ["O", "8c", 0.2137, 0.0808, 0.6666]], "relaxed_in": "r²SCAN+rVV10", "starting_structure": "a measured one from the Crystallography Open Database"}, "ground_state": {"method": "r²SCAN+rVV10", "program": "dft", "energy_above_hull_meV_per_atom": 7, "magnetic_order": "none"}, "notes_on_the_results": {"notes": ["No barrier is given for interstitial O, since the search in the learned potential failed to reach the saddle of a hop that may decide the barrier, and a second search, in PET-OMat, gave no sound path either. So DFT had no sound path to calculate. The search ran in the learned potential PET-MAD, in a supercell of 48 atoms that repeats every 7.8 Å, with the crystal's lattice held. The interstitial and its saddles were then relaxed again in a cell of 288 atoms (16.6 Å), whose energies are given. The potential has no notion of charge. The interstitial can rest in several forms. Form A is at (0.32, 0.26, 0.31), with 1 Te at 1.81 Å and 4 O at 2.48 to 2.64 Å. Form B, which is as low, is a pair of O atoms 2.56 Å apart that share one O2 site. Form C, which is 0.01 eV lower, is a pair of O atoms 2.43 Å apart that share one O2 site. Energies are counted from the interstitial's lowest form. The interstitial's lowest hops are one from form C to form C, in which 3 atoms move, but not in step, by 3.11, 0.87 and 0.87 Å, with its saddle at 0.36 eV (1.09 in the smaller cell); one from form A to form B, in which 3 atoms move, but not in step, by 3.27, 2.55 and 0.79 Å, at 0.46 eV (2.26 in the smaller cell); one from form C to form B, in which 3 atoms move together, by 2.06, 0.87 and 0.79 Å, at 0.57 eV (1.15 in the smaller cell); one from form A to form B, in which 2 atoms move together, by 1.82 and 0.79 Å, at 0.61 eV in the smaller cell; one from form A to form B, in which 3 atoms move together, by 2.39, 2.28 and 1.98 Å, at 0.69 eV (1.89 in the smaller cell). A saddle that is given only for the smaller cell couldn't be followed into the larger. Of 80 candidate hops, 12 were followed to a saddle. As the potential relaxes them, without DFT, the hops that it followed to a saddle cross the crystal along b at 0.36 eV, which fails a check and may be far off. That figure doesn't count as a value. Halfway along, and roughly relaxed by the potential in the smaller cell, one hop whose saddle wasn't reached lies at 0.20 eV. The search broke down there, so that is no result. Its band had its highest image at 23.04 eV when given up, which is no result either. The search was then repeated with PET-OMat as the potential. As the potential relaxes them, without DFT, the hops that it followed to a saddle cross the crystal along b at 0.69 eV, which fails a check and may be far off. That figure doesn't count as a value. Halfway along, and roughly relaxed by the potential in the smaller cell, 2 hops whose saddles weren't reached lie at 0.07 eV (though its saddle is probably over 0.11) and 0.60 eV. The search broke down there, so that is no result. Every barrier, place, length and energy here, but the perfect crystal's, comes from structures that the learned potential relaxed and DFT didn't. Fixed settings of the search for hops, unless a run says otherwise: BFGS relaxes the defect's forms to 0.015 eV/Å or for 150 steps, whichever comes first. Each hop is first relaxed halfway along, in up to 5 of the roomiest ways past the atoms in between. Only hops that may bear on a barrier, and a few more, get a band, by one of those ways. Another way gets one only if its middle lies below that band's top, so a lower way can be missed. A band starts with 5 to 9 images between its ends, and has springs of 1 eV/Å² and the improved tangent. FIRE moves it to 0.3 eV/Å or for 25 steps, and then, with its top image climbing and looser limits for the others, to 0.04 eV/Å or for 80 steps. A band that passes a resting place is split there. A top image that hasn't settled is then moved on its own, by BFGS. A hop is given up if its ends relax to other places, if over 0.12 eV/Å is left on its top image, or if an atom jumps over 2.2 Å between images. In a larger cell BFGS relaxes each form and saddle to 0.01 eV/Å or for 110 steps, with a saddle kept from moving along its band. Any band still running 120 minutes into the search is stopped, and so is any relaxation at 180 minutes. Within one search, any second potential only recalculates the energies, with no atom moved, and its figures aren't given here.", "The remaining notes are on the crystal's structure and ground state.", "The crystal lies 7 meV per atom above another structure of this formula, a measured one (COD 1530871) in space group P4_32_12, whose strongest bonds, judged by their lengths, form a three-dimensional network."]}, "run_times": {"this_calculation": ["The learned potential PET-MAD, relaxations and nudged elastic bands for an interstitial's hops, then single points of the smaller cell in PET-OMat (49 atoms, at least 12 paths, minima and saddles relaxed again with 289 atoms): 2.0 h on 16 vCPUs (AMD EPYC).", "The learned potential PET-OMat, relaxations and nudged elastic bands for an interstitial's hops, then single points of the smaller cell in PET-MAD (49 atoms, at least 11 paths, minima and saddles relaxed again with 289 atoms): 45 min on 16 vCPUs (Intel Xeon).", "Together these used 45 vCPU-hours."]}}